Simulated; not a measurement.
{"formula": "K2Pd2NpS4", "space_group": "C2/m", "property": "orbital make-up of the electronic states", "method": {"name": "r²SCAN, with Löwdin's projections of the states", "program": "our DFT code", "known_error": "In our tests on 61 crystals, our DFT code and VASP agreed within 0.05 eV on a centre and 1 point on a share nine times in ten, but another choice of orbitals often changes a share by 10 to 60% of itself, and typically moves a centre by 0.1 eV, or by 0.3 for an early metal's d and 0.7 for a metal's p."}, "notes": ["Our DFT code projects the states on free atoms' orbitals, made orthogonal by Löwdin's method, and our own script averages over energy, so counts and shares are approximate.", "A shell's centre is the mean energy of the middle 80% of its filled states, over all its element's atoms, and its marks are the means around their 10% and 90% points. Its count includes its share of the bonds, so a formally empty shell has one too.", "Energies are from the Fermi level, and states are counted down to −12 eV, or −17 for K 3p, Np 6d and S 3p. A shell may have gaps between its marks, so its centre is a mean and needn't be a level. Weight in a distant band can pull a mark far out, and the centre too.", "In reality the 5f states of Np are much changed by spin–orbit coupling and by correlation, which are left out, so their figures are only a rough guide.", "Densities of states are of both spins, and are converged to about 5%, except beside narrow peaks and in dips. Those at the Fermi level are averaged over about 0.1 eV, so beside a steep edge they take in its tail.", "The empty d shell of K isn't projected on, though those of Ca, Sr and Ba are. So the other atoms' figures take in part of that weight, and can read up to about a fifth higher than they would beside one of those three.", "The rest of the states lies in shells that aren't named, such as most elements' outer s, or in no orbital, as between the atoms. Most metals' empty p shells aren't projected on, so their neighbours' counts and shares take in part of that weight.", "The d shell of Np is wide enough to take in part of the neighbours' states, so its weight in the filled states and at the Fermi level can be too high.", "The remaining notes are on the crystal's structure and ground state.", "A partly filled 5f shell has several states in r²SCAN, and a calculation can end in one that is up to 0.1 eV per atom above the lowest, with another gap and another ranking of the magnetic orders. In our tests, r²SCAN's volumes for metals with moments on uranium, plutonium or americium ran from 6% too small to 15% too large.", "The ground state's moments on neptunium are the spins alone, without the orbital moments that spin–orbit coupling brings. The real moments on neptunium, and their order, may be quite different, and in many such metals they vanish.", "DFT can miss strong correlation in the 5f bands of neptunium, so the real states at the Fermi level may be quite different.", "r²SCAN can give a metal moments that are too large, or that the real one lacks, and can choose the wrong order."], "structure": {"cell": {"a": 14.73, "b": 4.046, "c": 7.523, "beta": 109.64}, "sites": [["K", "4i", 0.1311, 0, 0.5682], ["Pd", "4i", 0.309, 0, 0.9844], ["Np", "2a", 0, 0, 0], ["S", "4i", 0.1948, 0, 0.1773], ["S", "4i", 0.4852, 0, 0.2336]], "relaxed_in": "r²SCAN", "starting_structure": "a calculated one from the Alexandria database"}, "values": {"filled_shells": {"K 3p": {"electrons_per_atom": 6.0, "centre_eV": -14.29, "lower_mark_eV": -14.4, "upper_mark_eV": -14.1}, "Pd 4d": {"electrons_per_atom": 9.1, "centre_eV": -2.71, "lower_mark_eV": -5.1, "upper_mark_eV": -0.7}, "Np 6d": {"electrons_per_atom": 2.4, "centre_eV": null, "lower_mark_eV": null, "upper_mark_eV": -1.3}, "Np 5f": {"electrons_per_atom": 4.0, "centre_eV": -0.95, "lower_mark_eV": -2.3, "upper_mark_eV": -0.4}, "S 3p": {"electrons_per_atom": 4.7, "centre_eV": -3.21, "lower_mark_eV": -5.2, "upper_mark_eV": -0.9}}, "states_at_the_fermi_level_per_eV_per_atom": 0.34, "mean_states_per_eV_per_atom_in_ranges_from_the_fermi_level": {"−1.5 to 0 eV": 0.81, "−0.3 to 0 eV": 0.5, "0 to 0.3 eV": 0.41, "0 to 1.5 eV": 0.4}, "shares_at_the_fermi_level_percent": {"S 3p": 40, "Pd 4d": 40, "Np 5f": 12, "Np 6d": 1, "the rest": 6}, "states_at_the_fermi_level_per_eV_per_atom_of_its_element": {"Pd 4d": 0.61, "Np 6d": 0.043, "Np 5f": 0.37, "S 3p": 0.31}}, "ground_state": {"method": "r²SCAN", "program": "our DFT code", "energy_above_hull_meV_per_atom": 70, "magnetic_order": "antiferromagnetic"}, "notes_on_the_results": {"notes": ["Part of Np 6d lies far down, among the s bands, which pull its lower mark down to −12.8 eV, and can pull its centre too, which comes out at −4.62 eV, so neither is given as a value.", "Within 1.5 eV of the Fermi level the density of states, per eV and atom and averaged over about 0.1 eV, is highest (1.22) at −0.85 eV. It stays above half of that from −1.23 to −0.23 eV. Within 1.5 eV of the Fermi level it is lowest (0.10) at +0.55 eV."]}, "run_times": {"this_property": ["Our DFT code, r²SCAN single point with density of states (18 atoms, 9×9×9 k-mesh, 17×17×17 k-mesh for the density of states, spin-polarised): 18 min on 32 vCPUs (Intel Xeon)."]}}